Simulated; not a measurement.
{"formula": "Nd2Co3Ga9", "space_group": "Cmcm", "property": "electric field gradients and quadrupole couplings", "method": {"name": "r²SCAN", "program": "our DFT code", "known_error": "In our tests on 74 crystals, 83 quadrupole couplings of various elements lay typically 10% from the measured ones, and within 25% four times in five, though small ones can be far off."}, "notes": ["The gradients are for atoms at rest. Vzz is the tensor's principal value of largest size. A coupling is the size of eQVzz/h, for the isotope's tabulated quadrupole moment Q (Stone, IAEA, INDC(NDS)-0833, 2021). A site's number counts its element's sites in the structure's order.", "In our tests on five metals of lanthanides with 4f in the core, each relaxed in both codes, our DFT code's and VASP's gradients at atoms other than the lanthanide and Pt differed by up to a quarter, and small ones and their asymmetries by more.", "Any hyperfine field from the 4f moments of Nd is left out.", "The remaining notes are on the crystal's structure and ground state.", "Nd is calculated as trivalent, with its 4f electrons held in the core, so their moment and levels are left out. Its PAW file is pslibrary's, regenerated with an added f projector that was set by agreement with VASP.", "r²SCAN puts the magnetic metals Cr, Fe and Co too low in energy beside many of their compounds, so one that has been made can seem unstable, most of all where that element is among its competing phases."], "caution": "Some of these results are doubtful; see the notes after them.", "structure": {"cell": {"a": 12.72, "b": 7.385, "c": 9.548}, "sites": [["Nd", "8g", 0.1649, 0.1673, 0.25], ["Co", "4a", 0, 0, 0], ["Co", "8e", 0.3298, 0, 0], ["Ga", "4c", 0, 0.8735, 0.25], ["Ga", "8f", 0, 0.3371, 0.0542], ["Ga", "8g", 0.1042, 0.5601, 0.25], ["Ga", "16h", 0.1647, 0.1692, 0.568]], "relaxed_in": "r²SCAN", "starting_structure": "a calculated one from the Materials Project"}, "values": {"sites": {"Nd": {"Vzz_1e21_V_per_m2": null}, "Co1": {"Vzz_1e21_V_per_m2": 2.93, "asymmetry": 0.38, "isotope": "59Co", "quadrupole_coupling_size_MHz": 29.7, "highest_NQR_line_MHz": 6.27}, "Co2": {"Vzz_1e21_V_per_m2": 2.71, "asymmetry": 0.28, "isotope": "59Co", "quadrupole_coupling_size_MHz": 27.5, "highest_NQR_line_MHz": 5.85}, "Ga1": {"Vzz_1e21_V_per_m2": 4.46, "asymmetry": 0.39, "Vzz_axis": "along a", "isotope": "69Ga", "quadrupole_coupling_size_MHz": 18.5, "highest_NQR_line_MHz": 9.45}, "Ga2": {"Vzz_1e21_V_per_m2": 10.8, "asymmetry": 0.03, "Vzz_axis": "at 83° to its shortest bond (to Co)", "isotope": "69Ga", "quadrupole_coupling_size_MHz": 44.6, "highest_NQR_line_MHz": 22.3}, "Ga3": {"Vzz_1e21_V_per_m2": 4.26, "asymmetry": 0.1, "Vzz_axis": "at 90° to its shortest bond (to Co)", "isotope": "69Ga", "quadrupole_coupling_size_MHz": 17.6, "highest_NQR_line_MHz": 8.83}, "Ga4": {"Vzz_1e21_V_per_m2": 6.47, "asymmetry": 0.1, "Vzz_axis": "at 60° to its shortest bond (to Co)", "isotope": "69Ga", "quadrupole_coupling_size_MHz": 26.7, "highest_NQR_line_MHz": 13.4}}}, "ground_state": {"method": "r²SCAN", "program": "our DFT code", "energy_above_hull_meV_per_atom": 30, "magnetic_order_without_4f_moments": "none"}, "notes_on_the_results": {"notes": ["In 10²¹ V/m², Vzz comes out as +0.22 (asymmetry 0.29) at Nd. That isn't given as a value, since the 4f electrons are frozen as a round shell, which leaves out their own gradient.", "By Löwdin's projections, Ga1's p orbital along the axis of Vzz holds 0.66 electrons, and the two across it 0.76 each on average; Ga2's p orbital along the axis of Vzz holds 0.57 electrons, and the two across it 0.80 each on average; Ga4's p orbital along the axis of Vzz holds 0.66 electrons, and the two across it 0.79 each on average. These counts move charge from anions to cations, so they compare only between sites with like neighbours, and to about 0.03 electron. In our tests such counts followed large changes of a gradient, but not always those of about 10%.", "At Co1 and Co2, a coarser mesh of k-points may change the gradient by up to a quarter, or by 0.04 × 10²¹ V/m² where it is small."]}, "run_times": {"this_property": ["Our DFT code, r²SCAN single point with electric field gradients, 2 runs (28 atoms): 41 s (144 k-points) and 51 s (240 k-points) on 16 vCPUs.", "Our DFT code, r²SCAN single point (28 atoms, 192 k-points): 39 s on 16 vCPUs (AMD EPYC).", "Together these used 35 vCPU-minutes."]}}